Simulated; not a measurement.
{"formula": "Sc2Si2O7", "space_group": "Fd-3m", "property": "point defect", "of": {"defect": "interstitial Si"}, "method": {"name": "HSE06 supercell at one k-point, with the atoms held where r²SCAN left them after a search in PBEsol, and corrected for its size", "program": "VASP 6.6.1, with our DFT code for the band gap and the permittivities, and pydefect 0.10.1 for the correction", "known_error": "This sort of defect wasn't checked systematically, but donors' levels deeper than 0.1 eV were 0.3 eV from measured ones on average, and anion vacancies' 0.5 eV."}, "notes": ["Only its likeliest places were calculated, so a lower one may have been missed. Only the nearest neighbours are listed, so longer bonds may be left out.", "The remaining notes are on the crystal's structure and ground state.", "The measured crystal that matches it was made under high pressure, and may be only metastable at normal pressure.", "A real form can lie above another if it is made at high pressure or temperature. DFT can also misrank two forms, as r²SCAN puts rutile above anatase, and hcp Co above bcc.", "The gap in r²SCAN is typically 20 to 30% too narrow, by our tests."], "caution": "Some of these results are doubtful; see the notes after them.", "values": {"host_band_gap_eV": 5.67, "stable_charges": [4, 2, 0], "further_charges_may_be_stable": true, "transition_levels": [{"charges": "+4/+2", "above_valence_band_eV": 3.84, "below_conduction_band_eV": 1.83}, {"charges": "+2/0", "above_valence_band_eV": 5.0, "below_conduction_band_eV": 0.67}]}, "structure": {"origin_choice": 2, "cell": {"a": 9.286}, "sites": [["Sc", "16c", 0, 0, 0], ["Si", "16d", 0.5, 0.5, 0.5], ["O", "8a", 0.125, 0.125, 0.125], ["O", "48f", 0.4261, 0.125, 0.125]], "relaxed_in": "r²SCAN", "starting_structure": "a measured one from the Crystallography Open Database"}, "ground_state": {"method": "r²SCAN", "program": "our DFT code", "energy_above_hull_meV_per_atom": 68, "magnetic_order": "none"}, "notes_on_the_results": {"notes": ["Charges from +4 to 0 were calculated, in a supercell of 88 atoms whose images lie 9.3 Å apart. There, at one mean-value k-point, away from Γ, VASP relaxed 20 defect structures with PBEsol, and then, with r²SCAN, the best at each charge that the defect held. A relaxation stops, often at its first step in the second functional, once it is predicted to gain under 4 meV more in the first or 8 meV in the second, and that gain is counted. One that runs out of steps may have up to 50 meV left. The size correction (after Kumagai and Oba) uses a static permittivity of 23.", "VASP then ran HSE06 on five of the defect's structures and on the perfect cell, with the atoms held. Those are the states that were stable in r²SCAN or might become so, and the hybrid hasn't tested any other charge. The valence-band top is the perfect cell's highest level, moved by r²SCAN's step from its k-point to the true top, and the gap of 5.7 eV is HSE06's by our DFT code.", "As the Fermi level rises through the gap, the defect's charge goes from +4 to +2, then 0. (+4/+2) lies 3.84 eV above the valence-band top and 1.83 eV below the conduction-band bottom. It takes more than one electron at once (negative U), and there the charge +3 lies 1.10 eV higher. (+2/0) lies 5.00 eV above the valence-band top and 0.67 eV below the conduction-band bottom. It takes more than one electron at once (negative U), and there the charge +1 lies 0.65 eV higher. No negative state was found to be stable in the gap.", "Counting from the valence-band top, the study from r²SCAN's energies, in the same gap, has (+4/+2) at 3.74 eV; (+2/0) at 4.95 eV.", "At a charge of +2, it has 3 O at 1.68 Å. At a charge of 0, it has 3 O at 1.74 to 2.04 Å, and one Sc atom has moved 1.3 Å away from it. At a charge of +4, it has 6 O at 1.74 Å.", "No run was made at a negative charge, since the search stops where PBEsol shows no level of the defect's own for more electrons, so such a state isn't ruled out.", "HSE06 often makes so wide a gap too narrow, by a few tenths of an eV or, in the widest, by over 2 eV, so levels may lie further from one edge or both than is given, and one just inside the true gap may be missed.", "The remaining notes are on the crystal's structure and ground state.", "The crystal lies 68 meV per atom above another structure of this formula, a measured one (COD 1528085) in space group C2/m."]}, "run_times": {"this_property": ["Our DFT code, r²SCAN single point (22 atoms, 4×4×4 k-mesh): 7 s on 4 vCPUs (AMD EPYC).", "Our DFT code, HSE06 single point with band energies (22 atoms, 3×3×3 k-mesh, bands at 3 k-points): 28 s on 16 vCPUs (AMD EPYC).", "Our DFT code, r²SCAN single point with band energies (22 atoms, 5×5×5 k-mesh, bands at 4 k-points): 4 s on 4 vCPUs (Intel Xeon 6975P-C).", "Our DFT code, r²SCAN DFPT Γ-point phonons, permittivity and Born charges with their ground state (22 atoms, 4×4×4 k-mesh, further k-points of its own for the field's response): 33 s on 16 vCPUs (AMD EPYC).", "pydefect, finite-size charge corrections, 23 runs: 2 to 3 s each on 4 vCPUs (AMD EPYC), summing to 47 s.", "Its runs, timed or not, include those on the perfect crystal, and the semilocal search for the defect's structures."]}}